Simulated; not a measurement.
{"formula": "SrSnI4", "space_group": "C2/m", "property": "effective masses", "method": {"name": "r²SCAN+rVV10 without spin–orbit coupling or phonons, as the bare bands' conductivity masses, averaged over each edge's carriers at 300 K", "program": "The DFT code and BoltzTraP2 26.3.1", "known_error": "In our tests against HSE06 with spin–orbit coupling, r²SCAN's mean masses were 8% off for the electrons of 12 semiconductors and 13% off for the holes of nine, which were mostly too light."}, "notes": ["The layers lie in the bc plane.", "A carrier's mass is the harmonic mean over directions.", "The distance to the next band is the least at one k-point, among the states within 0.1 eV of the edge.", "Spin–orbit coupling on its heavy atoms can change the masses markedly.", "Coordinates of k are in the reciprocal axes of the conventional cell.", "The remaining notes are on the crystal's structure and ground state.", "The gap of a halide in r²SCAN+rVV10 is typically 25 to 35% too narrow, by our tests.", "With spin–orbit coupling a gap in r²SCAN+rVV10 is usually too narrow, so it needn't be nearer the real one than the gap without."], "structure": {"cell": {"a": 16.067, "b": 4.606, "c": 8.037, "beta": 119.8}, "sites": [["Sr", "2a", 0, 0, 0], ["Sn", "2d", 0, 0.5, 0.5], ["I", "4i", 0.1304, 0, 0.7898], ["I", "4i", 0.3692, 0, 0.6946]], "relaxed_in": "r²SCAN+rVV10", "starting_structure": "a calculated one, made by putting other elements into a structure from the Materials Project or the Crystallography Open Database and relaxing it with the learned potential PET-OMat"}, "values": {"electron_mass_mₑ": 0.46, "electron_masses_by_direction_mₑ": {"along b": 0.22, "at 12° from the normal to the ab plane": 0.7, "at 12° from a": 1.6}, "electron_mass_within_layers_mₑ": 0.36, "electron_density_of_states_mass_mₑ": 0.59, "effective_density_of_conduction_states_at_300_K_per_cm3": 1.1e+19, "conduction_bottom_at": "zone-boundary point k = (1, 0, 0)", "distance_to_the_next_conduction_band_eV": 0.71, "hole_mass_mₑ": 1.0, "hole_masses_by_direction_mₑ": {"at 11° from the normal to the ab plane": 0.71, "along b": 0.86, "at 11° from a": 2.4}, "hole_mass_within_layers_mₑ": 0.93, "hole_density_of_states_mass_mₑ": 2.4, "effective_density_of_valence_states_at_300_K_per_cm3": 9.2e+19, "valence_top_at": "zone-boundary point k = (0, 0, 0.5)", "distance_to_the_next_valence_band_eV": 0.85}, "ground_state": {"method": "r²SCAN+rVV10", "program": "dft", "energy_above_hull_meV_per_atom": 10, "magnetic_order": "none"}, "run_times": {"this_property": ["r²SCAN+rVV10 single point with band energies, 2 runs (6 atoms, 45 k-points): 24 s (bands at 64 k-points) and 26 s (bands at 75 k-points) on 4 vCPUs (Intel Xeon).", "r²SCAN+rVV10 single point with band energies, 4 runs (6 atoms, 45 k-points): from 5 s (bands at 270 k-points) to 14 s (bands at 320 k-points) on 16 vCPUs, summing to 37 s.", "BoltzTraP2, band interpolation and Boltzmann transport (6 atoms, 2 bands, 646 irreducible k-points): 20 s on 4 vCPUs (AMD EPYC).", "Together these used 15 vCPU-minutes."]}}